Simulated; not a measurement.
{"formula": "SrNiSi3", "space_group": "I4mm", "property": "phonon-limited electrical resistivity", "method": {"name": "Harmonic phonons and their coupling to the electrons by linear response in r²SCAN, without spin–orbit coupling, and then the Boltzmann equation, whose result our own script scales to the converged plasma energy", "program": "dft", "known_error": "In our tests it gave 0.35 to 1.6 times the measured resistivities of 37 compounds, and typically 0.85 times."}, "notes": ["The mesh of phonons stands for a supercell 12 Å wide. The electrons' smearing of 0.4 eV, with which the phonons were calculated, can hide a weak charge-density wave. For the sums over the Fermi surface, the phonons and their coupling were interpolated onto a much denser mesh.", "The resistivity that is given without an axis is the inverse of the conductivity's mean over directions, the mean free path is a mean too, and the plasma energy a root mean square.", "In our tests on 20 superconductors, λ in r²SCAN was typically 1.5 times the value inferred from experiment."], "caution": "Some of these results are doubtful; see the notes after them.", "structure": {"cell": {"a": 4.175, "c": 9.765}, "sites": [["Sr", "2a", 0, 0, 0], ["Ni", "2a", 0, 0, 0.3543], ["Si", "2a", 0, 0, 0.5969], ["Si", "4b", 0, 0.5, 0.2492]], "relaxed_in": "r²SCAN", "starting_structure": "a calculated one from the Materials Project"}, "values": {"resistivity_300K_microohm_cm": 20, "resistivity_by_axis_300K_microohm_cm": {"a": 17, "c": 32}, "resistivity_rise_300K_percent_per_K": 0.39, "resistivity_77K_microohm_cm": 2.1, "resistivity_of_8nm_wire_along_best_of_three_axes_300K_microohm_cm": 29, "current_weighted_mean_free_path_300K_nm": 8.0, "drude_lifetime_300K_fs": 10, "electronic_thermal_conductivity_by_wiedemann_franz_300K_W_per_m_K": 37, "plasma_energy_eV": 4.9, "plasma_energy_by_axis_eV": {"a": 5.3, "c": 3.7}, "root_mean_square_fermi_speed_1e6_m_per_s": 0.7, "states_of_both_spins_at_fermi_level_per_eV_per_atom": 0.32, "electron_phonon_coupling_lambda": 0.44, "transport_electron_phonon_coupling": 0.44, "phonon_energy_below_which_half_of_the_transport_coupling_lies_meV": 24, "phonon_energy_below_which_half_of_the_resistivity_at_77K_lies_meV": 18}, "ground_state": {"method": "r²SCAN", "program": "dft", "energy_above_hull_meV_per_atom": 15, "magnetic_order": "none"}, "notes_on_the_results": {"notes": ["In μΩ cm, the resistivity is 1207 times the transport coupling, λ_tr, over the square of the plasma energy in eV, times 0.91 for how fully 300 K excites the phonons, and times 0.97 for the rest: the current favours the states that scatter least, and the bands change within kT of the Fermi level. The rise with temperature and the value at 77 K are by Ziman's formula, which at 77 K lay 10 to 80% above the full Boltzmann equation in our tests.", "The wire is a square one along a, the best of three directions at right angles, whose walls scatter every electron diffusely. Wires in other directions may differ: in our two tests on cubic metals, they gave up to 7% more in NiAl, and about twice as much in ReO₃.", "The mean free path isn't scaled to the converged plasma energy, and its convergence with the mesh for the Fermi surface wasn't checked. With an eighth of the points on the mesh for the Fermi surface, the resistivity comes out within 1%, and the wire's differs by under 1%. The full mesh's density of states is within 3% of the converged one. The phonons' own mesh wasn't refined. At q = (0.5, 0, 0.5) in the reciprocal axes of the cell that is given, where a distortion would double the primitive cell, the phonons are merely interpolated, so an instability there could be missed."]}, "run_times": {"this_property": ["r²SCAN single point, 2 runs (5 atoms): 3 s (128 k-points) and 13 s (1,125 k-points) on 4 vCPUs (AMD EPYC).", "r²SCAN relaxation (5 atoms, 512 k-points, 2 steps): 10 s on 4 vCPUs (AMD EPYC).", "r²SCAN DFPT electron–phonon coupling with its ground state, Boltzmann resistivity and Eliashberg equations (5 atoms, 432 k-points, 16-point q-mesh, 8,192-point fine k- and q-mesh): 37 min on 16 vCPUs (AMD EPYC).", "Together these used 9.9 vCPU-hours."]}}